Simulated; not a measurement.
{"formula": "LaAl4", "space_group": "I4/mmm", "property": "phonon-limited electrical resistivity", "method": {"name": "Harmonic phonons and their coupling to the electrons by linear response in r²SCAN, without spin–orbit coupling, and then the Boltzmann equation, whose result our own script scales to the converged plasma energy", "program": "dft", "known_error": "In our tests it gave 0.35 to 1.6 times the measured resistivities of 37 compounds, and typically 0.85 times."}, "notes": ["The mesh of phonons stands for a supercell 12 Å wide. The electrons' smearing of 0.4 eV, with which the phonons were calculated, can hide a weak charge-density wave. For the sums over the Fermi surface, the phonons and their coupling were interpolated onto a much denser mesh.", "The resistivity that is given without an axis is the inverse of the conductivity's mean over directions, the mean free path is a mean too, and the plasma energy a root mean square.", "In our tests on 20 superconductors, λ in r²SCAN was typically 1.5 times the value inferred from experiment."], "structure": {"cell": {"a": 4.366, "c": 11.133}, "sites": [["La", "2a", 0, 0, 0], ["Al", "4d", 0, 0.5, 0.25], ["Al", "4e", 0, 0, 0.3846]], "relaxed_in": "r²SCAN", "starting_structure": "a calculated one from the Materials Project"}, "values": {"resistivity_300K_microohm_cm": 24, "resistivity_by_axis_300K_microohm_cm": {"a": 26, "c": 20}, "resistivity_rise_300K_percent_per_K": 0.37, "resistivity_77K_microohm_cm": 3.8, "resistivity_of_8nm_wire_along_best_of_three_axes_300K_microohm_cm": 33, "current_weighted_mean_free_path_300K_nm": 6.4, "drude_lifetime_300K_fs": 8.0, "electronic_thermal_conductivity_by_wiedemann_franz_300K_W_per_m_K": 31, "plasma_energy_eV": 5.1, "plasma_energy_by_axis_eV": {"a": 4.9, "c": 5.5}, "root_mean_square_fermi_speed_1e6_m_per_s": 0.64, "states_of_both_spins_at_fermi_level_per_eV_per_atom": 0.51, "electron_phonon_coupling_lambda": 0.53, "transport_electron_phonon_coupling": 0.54, "phonon_energy_below_which_half_of_the_transport_coupling_lies_meV": 14, "phonon_energy_below_which_half_of_the_resistivity_at_77K_lies_meV": 11}, "ground_state": {"method": "r²SCAN", "program": "dft", "energy_above_hull_meV_per_atom": 5, "magnetic_order": "none"}, "notes_on_the_results": {"notes": ["In μΩ cm, the resistivity is 1207 times the transport coupling, λ_tr, over the square of the plasma energy in eV, times 0.95 for how fully 300 K excites the phonons, and times 1.00 for the rest: the current favours the states that scatter least, and the bands change within kT of the Fermi level. The rise with temperature and the value at 77 K are by Ziman's formula, which at 77 K lay 10 to 80% above the full Boltzmann equation in our tests.", "The wire is a square one along c, the best of three directions at right angles, whose walls scatter every electron diffusely. Wires in other directions may differ: in our two tests on cubic metals, they gave up to 7% more in NiAl, and about twice as much in ReO₃.", "The mean free path isn't scaled to the converged plasma energy, and its convergence with the mesh for the Fermi surface wasn't checked. With an eighth of the points on the mesh for the Fermi surface, the resistivity comes out 2% higher, and changes by up to 3% along single directions, and the wire's differs by 5%. The full mesh's density of states is within 3% of the converged one. The phonons' own mesh wasn't refined. At q = (0.5, 0, 0.5) in the reciprocal axes of the cell that is given, where a distortion would double the primitive cell, the phonons are merely interpolated, so an instability there could be missed."]}, "run_times": {"this_property": ["r²SCAN single point, 2 runs (5 atoms): 5 s (100 k-points) and 6 s (864 k-points) on 4 vCPUs (Intel Xeon).", "r²SCAN relaxation (5 atoms, 400 k-points, 4 steps): 5 s on 4 vCPUs (Intel Xeon 6975P-C).", "r²SCAN DFPT electron–phonon coupling with its ground state, Boltzmann resistivity and Eliashberg equations (5 atoms, 432 k-points, 16-point q-mesh, 8,192-point fine k- and q-mesh): 33 min on 16 vCPUs (AMD EPYC).", "Together these used 8.9 vCPU-hours."]}}